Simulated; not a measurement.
{"material": "Zn(0001) on B-ended HfB₂(0001) (aluminium diboride structure)", "family": "metal films on borides", "design": {"metal": "Zn(0001)", "substrate": "HfB2(0001):B"}, "interface": "Zn(0001) on B-ended HfB₂(0001) (aluminium diboride structure)", "metal_structure": "hcp", "model": "A clean film on a clean face, at 0 K. It is strained to a common cell with at least six of its atoms to a layer, and never to a smaller one or a multiple of that, even where the two lattices match, so it usually meets the face at many different sites. The work of adhesion is the work to part them, or twice the metal's surface energy if that is less. The contact angle follows from it by the Young–Dupré equation.", "method": "r²SCAN+rVV10 with PAW at 450 eV, in the DFT code. The learned potential PET-MAD searched for the face's reconstruction and the film's placing, and DFT relaxed the lowest that it found, with the ceramic's lower half held and the film's outer layers rigid. There is no dipole correction. Each material's crystal and surface energy, and an insulator's band edges, were calculated once beforehand, and aren't among this design's timed runs.", "check_against_measurements": {"summary": "The work of adhesion was compared with published wetting, mostly read at second hand (Samsonov 1973, Passerone 2006 and 2007, and others). Nearly all is of liquid drops, whose works were divided by 0.78, the median ratio of the liquids' measured tensions to the calculated surface energies. On 18 pairs, changes were 1.21 J/m² off, against 1.36 for predicting none. All 18 were calculated to wet fully, though 13 were measured at over 90°, perhaps on oxidised faces. Each value is then twice the metal's surface energy, whatever the substrate. With one disputed pair, Cu on TiB₂, the method is no better than predicting no change. The height is unchecked. Those pairs are all on TiB₂, ZrB₂ and HfB₂, so the other borides are unchecked, as are films of Sb, Bi and compounds.", "properties": {"work of adhesion": {"bar": "missed, with an error in a change of 1.21 J/m² where at most 0.45 was allowed, and 55% of signs right where 80% were needed", "least_change_taken_as_resolved": "1.3 J/m²"}}}, "work_of_adhesion_J_per_m2": 1.15, "work_to_part_J_per_m2": 2.43, "work_to_part_before_sides_relax_J_per_m2": 2.63, "work_to_part_by_PET_MAD_J_per_m2": 1.61, "given_back_as_sides_relax_J_per_m2": {"film": 0.1, "ceramic": 0.1}, "contact_angle_degrees": 0, "metal_surface_energy_J_per_m2": 0.58, "ceramic_surface_energy_mean_of_both_faces_J_per_m2": 4.41, "first_layer_above_highest_ceramic_atom_angstrom": 2.05, "first_layer_to_nearest_ceramic_atom": {"Zn–Hf": {"least_angstrom": 3.19, "mean_angstrom": 3.99, "film_atoms": 13, "film_atoms_near_the_least": 1, "near_means_within_angstrom": 0.35}, "Zn–B": {"least_angstrom": 2.19, "mean_angstrom": 2.29, "film_atoms": 13, "film_atoms_near_the_least": 13, "near_means_within_angstrom": 0.35}}, "in_the_top_angstrom_of_a_cell_of_the_bare_face": "2 B", "area_angstrom2": 76.5, "film_principal_strains": [-0.0043, -0.0043], "angle_as_laid_between_film_shortest_in_plane_bond_and_face_shortest_repeat_degrees": 13.9, "k_mesh": [3, 3, 1], "structure_relaxed_by_PET_MAD": {"cell_angstrom": [[9.397, 0.0, 0.0], [-4.699, 8.138, 0.0], [0.0, 0.0, 29.362]], "elements": ["Hf", "Hf", "Hf", "Hf", "Hf", "Hf", "Hf", "Hf", "Hf", "B", "B", "B", "B", "B", "B", "B", "B", "B", "B", "B", "B", "B", "B", "B", "B", "B", "B", "Hf", "Hf", "Hf", "Hf", "Hf", "Hf", "Hf", "Hf", "Hf", "B", "B", "B", "B", "B", "B", "B", "B", "B", "B", "B", "B", "B", "B", "B", "B", "B", "B", "Hf", "Hf", "Hf", "Hf", "Hf", "Hf", "Hf", "Hf", "Hf", "B", "B", "B", "B", "B", "B", "B", "B", "B", "B", "B", "B", "B", "B", "B", "B", "B", "B", "Zn", "Zn", "Zn", "Zn", "Zn", "Zn", "Zn", "Zn", "Zn", "Zn", "Zn", "Zn", "Zn", "Zn", "Zn", "Zn", "Zn", "Zn", "Zn", "Zn", "Zn", "Zn", "Zn", "Zn", "Zn", "Zn", "Zn", "Zn", "Zn", "Zn", "Zn", "Zn", "Zn", "Zn", "Zn", "Zn", "Zn", "Zn", "Zn", "Zn", "Zn", "Zn", "Zn", "Zn", "Zn", "Zn", "Zn", "Zn", "Zn", "Zn", "Zn", "Zn"], "positions_angstrom": [[0.0, 0.0, 5.5], [-1.566, 2.713, 5.5], [-3.132, 5.426, 5.5], [3.132, 0.0, 5.5], [1.566, 2.713, 5.5], [0.0, 5.426, 5.5], [6.265, 0.0, 5.5], [4.699, 2.713, 5.5], [3.132, 5.426, 5.5], [0.001, 1.808, 7.176], [-1.566, 4.521, 7.176], [-3.132, 7.234, 7.176], [3.133, 1.808, 7.176], [1.567, 4.521, 7.176], [0.001, 7.234, 7.176], [6.265, 1.808, 7.176], [4.699, 4.521, 7.176], [3.133, 7.234, 7.176], [1.566, 0.905, 7.176], [-0.0, 3.617, 7.176], [-1.567, 6.33, 7.176], [4.698, 0.905, 7.176], [3.132, 3.617, 7.176], [1.566, 6.33, 7.176], [7.83, 0.905, 7.176], [6.264, 3.617, 7.176], [4.698, 6.33, 7.176], [0.0, 0.0, 8.914], [-1.566, 2.713, 8.914], [-3.132, 5.425, 8.914], [3.132, 0.0, 8.914], [1.566, 2.713, 8.914], [-0.0, 5.425, 8.914], [6.265, 0.0, 8.914], [4.698, 2.713, 8.914], [3.132, 5.425, 8.914], [0.001, 1.806, 10.657], [-1.565, 4.519, 10.658], [-3.131, 7.233, 10.658], [3.134, 1.806, 10.66], [1.568, 4.521, 10.656], [0.001, 7.234, 10.66], [6.267, 1.807, 10.663], [4.702, 4.521, 10.661], [3.135, 7.233, 10.657], [1.568, 0.903, 10.657], [0.001, 3.618, 10.664], [-1.564, 6.33, 10.665], [4.701, 0.903, 10.655], [3.133, 3.618, 10.654], [1.567, 6.329, 10.663], [7.833, 0.904, 10.658], [6.269, 3.618, 10.655], [4.702, 6.33, 10.658], [0.001, -0.001, 12.412], [-1.565, 2.711, 12.411], [-3.121, 5.426, 12.413], [3.138, 0.007, 12.418], [1.565, 2.717, 12.398], [0.002, 5.43, 12.41], [6.266, -0.001, 12.408], [4.703, 2.717, 12.394], [3.136, 5.423, 12.403], [0.001, 1.813, 14.086], [-1.561, 4.513, 14.066], [-3.11, 7.239, 14.086], [3.143, 1.823, 14.104], [1.574, 4.522, 14.054], [0.005, 7.25, 14.084], [6.257, 1.812, 14.139], [4.716, 4.508, 14.134], [3.131, 7.217, 14.087], [1.583, 0.918, 14.081], [0.003, 3.623, 14.149], [-1.548, 6.337, 14.157], [4.708, 0.917, 14.044], [3.133, 3.615, 14.05], [1.573, 6.316, 14.14], [7.818, 0.904, 14.104], [6.274, 3.613, 14.058], [4.71, 6.305, 14.098], [-2.2, 8.757, 16.906], [-0.369, 6.84, 16.246], [0.365, 9.257, 16.225], [0.689, 2.375, 16.223], [1.508, 4.889, 16.211], [2.228, 7.351, 16.219], [7.592, 1.667, 16.489], [3.308, 2.965, 16.147], [4.141, 5.493, 16.334], [4.779, 8.094, 15.625], [5.844, 3.622, 16.278], [-2.828, 6.248, 16.219], [-1.095, 4.245, 16.211], [-1.773, 7.054, 18.873], [0.022, 5.216, 18.453], [0.784, 7.639, 19.175], [-3.608, 8.966, 19.214], [1.873, 3.26, 18.502], [2.603, 5.83, 18.5], [3.285, 8.323, 18.969], [3.671, 1.445, 19.203], [4.333, 3.958, 19.132], [5.082, 6.45, 19.032], [6.139, 2.077, 18.749], [6.922, 4.567, 19.143], [-0.677, 2.721, 18.826], [-2.12, 8.538, 21.492], [-0.313, 6.66, 21.492], [0.41, 9.164, 21.492], [0.771, 2.278, 21.492], [1.494, 4.782, 21.492], [2.217, 7.286, 21.492], [7.638, 1.652, 21.492], [3.301, 2.904, 21.492], [4.024, 5.408, 21.492], [4.747, 7.912, 21.492], [5.831, 3.53, 21.492], [-2.843, 6.034, 21.492], [-1.036, 4.156, 21.492], [-1.759, 7.077, 23.862], [0.048, 5.199, 23.862], [0.771, 7.703, 23.862], [-3.566, 8.955, 23.862], [1.856, 3.321, 23.862], [2.578, 5.825, 23.862], [3.301, 8.329, 23.862], [3.663, 1.443, 23.862], [4.386, 3.947, 23.862], [5.108, 6.451, 23.862], [6.193, 2.069, 23.862], [6.915, 4.573, 23.862], [-0.674, 2.695, 23.862]]}, "structure_relaxed_by_DFT": {"cell_angstrom": [[9.397, 0.0, 0.0], [-4.699, 8.138, 0.0], [0.0, 0.0, 29.362]], "elements": ["Hf", "Hf", "Hf", "Hf", "Hf", "Hf", "Hf", "Hf", "Hf", "B", "B", "B", "B", "B", "B", "B", "B", "B", "B", "B", "B", "B", "B", "B", "B", "B", "B", "Hf", "Hf", "Hf", "Hf", "Hf", "Hf", "Hf", "Hf", "Hf", "B", "B", "B", "B", "B", "B", "B", "B", "B", "B", "B", "B", "B", "B", "B", "B", "B", "B", "Hf", "Hf", "Hf", "Hf", "Hf", "Hf", "Hf", "Hf", "Hf", "B", "B", "B", "B", "B", "B", "B", "B", "B", "B", "B", "B", "B", "B", "B", "B", "B", "B", "Zn", "Zn", "Zn", "Zn", "Zn", "Zn", "Zn", "Zn", "Zn", "Zn", "Zn", "Zn", "Zn", "Zn", "Zn", "Zn", "Zn", "Zn", "Zn", "Zn", "Zn", "Zn", "Zn", "Zn", "Zn", "Zn", "Zn", "Zn", "Zn", "Zn", "Zn", "Zn", "Zn", "Zn", "Zn", "Zn", "Zn", "Zn", "Zn", "Zn", "Zn", "Zn", "Zn", "Zn", "Zn", "Zn", "Zn", "Zn", "Zn", "Zn", "Zn", "Zn"], "positions_angstrom": [[0.0, 0.0, 5.5], [-1.566, 2.713, 5.5], [-3.132, 5.426, 5.5], [3.132, 0.0, 5.5], [1.566, 2.713, 5.5], [0.0, 5.426, 5.5], [6.265, 0.0, 5.5], [4.699, 2.713, 5.5], [3.132, 5.426, 5.5], [0.001, 1.808, 7.176], [-1.566, 4.521, 7.176], [-3.132, 7.234, 7.176], [3.133, 1.808, 7.176], [1.567, 4.521, 7.176], [0.001, 7.234, 7.176], [6.265, 1.808, 7.176], [4.699, 4.521, 7.176], [3.133, 7.234, 7.176], [1.566, 0.905, 7.176], [-0.0, 3.617, 7.176], [-1.567, 6.33, 7.176], [4.698, 0.905, 7.176], [3.132, 3.617, 7.176], [1.566, 6.33, 7.176], [7.83, 0.905, 7.176], [6.264, 3.617, 7.176], [4.698, 6.33, 7.176], [0.0, 0.0, 8.914], [-1.566, 2.713, 8.914], [-3.132, 5.425, 8.914], [3.132, 0.0, 8.914], [1.566, 2.713, 8.914], [0.0, 5.425, 8.914], [6.265, 0.0, 8.914], [4.698, 2.713, 8.914], [3.132, 5.425, 8.914], [0.002, 1.802, 10.653], [-1.568, 4.517, 10.65], [-3.136, 7.233, 10.653], [3.132, 1.806, 10.657], [1.569, 4.519, 10.648], [-0.002, 7.235, 10.65], [6.266, 1.806, 10.658], [4.699, 4.521, 10.657], [3.136, 7.235, 10.652], [1.564, 0.899, 10.654], [0.001, 3.613, 10.656], [-1.569, 6.329, 10.656], [4.699, 0.901, 10.649], [3.131, 3.615, 10.65], [1.568, 6.329, 10.656], [7.836, 0.901, 10.653], [6.266, 3.617, 10.649], [4.698, 6.332, 10.654], [0.001, -0.004, 12.428], [-1.567, 2.712, 12.397], [-3.13, 5.417, 12.403], [3.137, -0.004, 12.402], [1.569, 2.711, 12.399], [0.001, 5.421, 12.381], [6.262, -0.003, 12.396], [4.699, 2.709, 12.393], [3.13, 5.418, 12.396], [-0.003, 1.827, 14.089], [-1.56, 4.512, 14.053], [-3.106, 7.218, 14.096], [3.141, 1.819, 14.132], [1.567, 4.52, 14.039], [-0.001, 7.229, 14.051], [6.253, 1.803, 14.137], [4.708, 4.501, 14.131], [3.109, 7.213, 14.084], [1.585, 0.913, 14.099], [-0.005, 3.626, 14.127], [-1.545, 6.323, 14.126], [4.707, 0.898, 14.054], [3.127, 3.609, 14.064], [1.558, 6.311, 14.125], [7.811, 0.913, 14.09], [6.265, 3.615, 14.054], [4.697, 6.294, 14.099], [-2.192, 8.802, 16.267], [-0.314, 6.835, 16.204], [0.365, 9.29, 16.231], [0.623, 2.431, 16.249], [1.478, 4.889, 16.199], [2.24, 7.311, 16.236], [7.541, 1.7, 16.282], [3.267, 3.076, 16.23], [4.127, 5.532, 16.256], [4.7, 8.081, 15.619], [5.846, 3.67, 16.236], [-2.79, 6.29, 16.228], [-1.086, 4.309, 16.204], [-1.783, 7.238, 18.5], [0.022, 5.331, 18.432], [0.776, 7.833, 18.513], [-3.618, 9.063, 18.557], [1.819, 3.42, 18.512], [2.592, 5.931, 18.474], [3.307, 8.431, 18.547], [3.64, 1.572, 18.579], [4.374, 4.065, 18.555], [5.091, 6.601, 18.586], [6.163, 2.191, 18.565], [6.877, 4.726, 18.513], [-0.73, 2.805, 18.509], [-2.14, 8.658, 20.862], [-0.333, 6.78, 20.862], [0.39, 9.284, 20.862], [0.751, 2.398, 20.862], [1.474, 4.902, 20.862], [2.197, 7.406, 20.862], [7.618, 1.772, 20.862], [3.281, 3.024, 20.862], [4.004, 5.528, 20.862], [4.727, 8.032, 20.862], [5.811, 3.65, 20.862], [-2.863, 6.154, 20.862], [-1.056, 4.276, 20.862], [-1.779, 7.197, 23.232], [0.028, 5.319, 23.232], [0.751, 7.823, 23.232], [-3.586, 9.075, 23.232], [1.835, 3.441, 23.232], [2.558, 5.945, 23.232], [3.281, 8.449, 23.232], [3.642, 1.563, 23.232], [4.365, 4.067, 23.232], [5.088, 6.571, 23.232], [6.172, 2.189, 23.232], [6.895, 4.693, 23.232], [-0.695, 2.815, 23.232]]}, "work_of_adhesion_is_capped": "The calculated work to part is larger than the metal's own work of cohesion, so the work of adhesion is the latter. The work to part is the interface's, and a margin of under about 0.1 J/m² doesn't settle which would break first.", "run_times": ["search of a film's placings with PET-MAD (133 atoms): 116 s on 16 vCPUs (AMD EPYC).", "r²SCAN+rVV10 relaxation of a slab, 5 runs (52 to 133 atoms): 34 to 1,492 s each on 16 vCPUs (Intel Xeon)."]}